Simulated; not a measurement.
{"formula": "Mn6Co5Ga", "space_group": "Cmmm", "property": "magnetic moments under pressure", "method": {"name": "r²SCAN, from cells of slightly less and more volume with the shape and atoms relaxed, at 0 K", "program": "dft", "known_error": "In our tests of r²SCAN on three strongly magnetic metals, the net moment's fall with pressure was within 12% of the measured one in two of them, but three times too small in YFe₂, and in 29 crystals whose d ln m/d ln V was 1 or more, another meta-GGA found no magnetic order in half, and typically differed by a factor of two in the rest."}, "notes": ["r²SCAN can give V, Cr or Mn moments that are too large, or that the real metal lacks, and may then make it far too soft. In one test, on ten metals in which a third or more of the atoms were of those elements and had at least 1 μB, three bulk moduli were 24 to 43% below the measured ones, and the rest within 18%.", "The remaining notes are on the crystal's structure and ground state.", "r²SCAN puts the magnetic metals Cr, Fe and Co too low in energy beside many of their compounds, so one that has been made can seem unstable, most of all where that element is among its competing phases.", "r²SCAN can give a metal moments that are too large, or that the real one lacks, and can choose the wrong order.", "r²SCAN's large moments on Mn made several metals' volumes over 5% too large in our tests."], "values": {"log_moment_slope_with_log_volume": 0.54, "hydrostatic_bulk_modulus_GPa": 149}, "structure": {"cell": {"a": 4.099, "b": 12.304, "c": 5.844}, "sites": [["Mn", "4k", 0, 0, 0.2326], ["Mn", "8n", 0, 0.3274, 0.2436], ["Co", "2b", 0.5, 0, 0], ["Co", "4i", 0, 0.1653, 0], ["Co", "4j", 0, 0.1639, 0.5], ["Ga", "2c", 0.5, 0, 0.5]], "relaxed_in": "r²SCAN", "starting_structure": "a calculated one from the Alexandria database"}, "ground_state": {"method": "r²SCAN", "program": "dft", "energy_above_hull_meV_per_atom": 26, "magnetic_order": "ferromagnetic"}, "notes_on_the_results": {"notes": ["With 2% less and more volume (steps of 0.02 in ln V), and the shape and atoms relaxed, in the same magnetic order, the pressure changes by +3.10 and −2.87 GPa, which is a bulk modulus of 149 GPa. Each 1% of volume changes a by 0.35%, b by 0.32% and c by 0.32%.", "The integral of the spin density's size, which is 2.47 μB per atom, changes by −1.11% when squeezed and by +1.04% when stretched, so d ln m/d ln V is 0.54. The net moment changes by −0.231 and +0.207 μB per formula unit."]}, "run_times": {"this_property": ["r²SCAN relaxation in a fixed cell, 8 runs (12 atoms, 576 k-points, spin-polarised): from 28 s to 67 s (both of those: 3 steps) on 16 vCPUs (Intel Xeon), summing to 6.6 min."]}}